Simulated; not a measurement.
{"formula": "BeZnSi2P4", "space_group": "I-4", "property": "electronic permittivity and Born charges", "method": {"name": "HSE06 perturbation theory, with the ions held, on the structure from r²SCAN", "program": "dft", "known_error": "In our tests of HSE06 on 19 crystals without moments, the electronic permittivity was typically 2% from the measured one, and at worst 35% too low."}, "notes": ["Those differ slightly, which adds to the error of any difference between the runs, and can by itself fail a check.", "The indices and the reflectance, at normal incidence, hold well below the gap and above the vibrations, and the polarisability is by Clausius and Mossotti's relation. A single permittivity is a mean over directions, and the single index and the reflectance follow from the mean electronic permittivity. The principal indices are listed lowest first, and the birefringence is their spread.", "Tensors have x along a and y in the plane of a and b, and a Born tensor is that of the atom at its site's listed position, with a row for each direction of the field. An element's sites are numbered in the structure's order.", "The structure's stability wasn't tested in HSE06.", "The remaining notes are on the crystal's structure and ground state.", "The gap in r²SCAN is typically 20 to 30% too narrow, by our tests."], "caution": "Some of these results are doubtful; see the notes after them.", "structure": {"cell": {"a": 5.242, "c": 10.356}, "sites": [["Be", "2a", 0, 0, 0], ["Zn", "2c", 0, 0.5, 0.25], ["Si", "2b", 0, 0, 0.5], ["Si", "2d", 0, 0.5, 0.75], ["P", "8g", 0.2372, 0.2519, 0.8803]], "relaxed_in": "r²SCAN", "starting_structure": "a calculated one from the Open Quantum Materials Database"}, "values": {"electronic_permittivity": 8.65, "refractive_index": 2.94, "principal_refractive_indices": [2.932, 2.932, 2.957], "birefringence": 0.024, "reflectance_below_the_gap": 0.243, "electronic_polarisability_Å3_per_formula_unit": 24.4, "electronic_permittivity_tensor": [[8.6, 0, 0], [0, 8.6, 0], [0, 0, 8.74]], "born_charges_e": [{"site": "Be", "mean": 1.27, "tensor": [[1.37, -0.09, 0], [0.09, 1.37, 0], [0, 0, 1.06]]}, {"site": "Zn", "mean": 1.5, "tensor": [[1.53, 0.12, 0], [-0.12, 1.53, 0], [0, 0, 1.44]]}, {"site": "Si1", "mean": 2.13, "tensor": [[2.1, 0.08, 0], [-0.08, 2.1, 0], [0, 0, 2.19]]}, {"site": "Si2", "mean": 2.04, "tensor": [[1.91, -0.27, 0], [0.27, 1.91, 0], [0, 0, 2.3]]}, {"site": "P", "mean": -1.74, "tensor": [[-1.8, -0.01, -0.02], [-0.09, -1.66, 0.04], [0.05, -0.03, -1.75]]}]}, "ground_state": {"method": "r²SCAN", "program": "dft", "energy_above_hull_meV_per_atom": 10, "magnetic_order": "none"}, "notes_on_the_results": {"notes": ["The field's k-mesh was a little too coarse. So HSE06's response is corrected by two thirds of the change that r²SCAN shows from that mesh to a converged one, since HSE06's electronic permittivity changed by about that share in our tests. Uncorrected, the mean electronic permittivity is 8.52."]}, "run_times": {"this_property": ["HSE06 single point (8 atoms, 32 k-points): 8 s on 16 vCPUs (AMD EPYC).", "HSE06 DFPT permittivity and Born charges with their ground state (8 atoms, 32 k-points): 3.6 min on 16 vCPUs (AMD EPYC).", "HSE06 DFPT permittivity and Born charges with their ground state (8 atoms, 128 k-points): 7.1 min on 32 vCPUs (AMD EPYC).", "r²SCAN DFPT permittivity and Born charges with their ground state (8 atoms, 32 k-points): 26 s on 4 vCPUs (AMD EPYC).", "r²SCAN DFPT permittivity and Born charges with their ground state (8 atoms, 128 k-points): 23 s on 16 vCPUs (AMD EPYC).", "r²SCAN DFPT permittivity and Born charges with their ground state (8 atoms, 5×5×5 k-mesh, further k-points of its own for the field's response): 10 s on 16 vCPUs (AMD EPYC).", "Together these used 5.0 vCPU-hours."]}}